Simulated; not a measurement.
{"formula": "Sr2Ga2Al", "space_group": "C2/m", "property": "plasma frequency and Fermi velocity", "method": {"name": "r²SCAN", "program": "The DFT code and BoltzTraP2 26.3.1", "known_error": "In our tests on 28 metals, its plasma frequencies missed the measured ones by 13% in the median and were mostly too high, most of all in the magnets Fe and FeSn, at 1.7 and 2.6 times the measured."}, "notes": ["BoltzTraP2 interpolated the bands from 551 irreducible k-points. The sums over the Fermi surface are at 300 K, without spin–orbit coupling. The plasma frequency is Drude's, unscreened. All electrons are taken to have one mean free path λ, which isn't calculated. Correlations that make electrons heavier are left out."], "values": {"plasma_frequency_eV": 2.66, "rms_fermi_velocity_1e5_m_per_s": 4.02, "resistivity_times_mean_free_path_1e-16_ohm_m2": 29.4, "lowest_plasma_frequency_eV": 1.68, "highest_plasma_frequency_eV": 3.48, "resistivity_times_mean_free_path_along_best_axis_1e-16_ohm_m2": 18.1, "resistivity_times_mean_free_path_along_worst_axis_1e-16_ohm_m2": 64.6}, "structure": {"cell": {"a": 12.126, "b": 4.411, "c": 11.599, "beta": 113.8}, "sites": [["Sr", "4i", 0.108, 0, 0.4015], ["Sr", "4i", 0.2914, 0, 0.8559], ["Ga", "4i", 0.033, 0, 0.9106], ["Ga", "4i", 0.3908, 0, 0.3852], ["Al", "4i", 0.4404, 0, 0.1852]], "relaxed_in": "r²SCAN", "starting_structure": "a calculated one from the Alexandria database"}, "ground_state": {"method": "r²SCAN", "program": "dft", "energy_above_hull_meV_per_atom": 38, "magnetic_order": "none"}, "notes_on_the_results": {"notes": ["The plasma frequency is 3.48 eV along b, 2.51 at 7° from c and 1.68 at 7° from the normal to the bc plane, with a root mean square of 2.66. On their own k-mesh, these sums have 0.48 states per eV and atom at the Fermi level.", "The resistivity times λ is 18.1 × 10⁻¹⁶ Ω m² along b, 31.9 at 12° from c and 64.6 at 12° from the normal to the bc plane, with a harmonic mean of 29.4.", "The remaining notes are on the crystal's structure and ground state.", "Another structure of this formula, one from Alexandria in space group C2/m too but with its atoms arranged differently, lies 12 meV per atom below the crystal."]}, "run_times": {"this_property": ["r²SCAN single point with band energies, 5 runs (10 atoms, 180 k-points): from 6 s (bands at 82 k-points) to 39 s (bands at 320 k-points) on 16 vCPUs, summing to 83 s.", "BoltzTraP2, band interpolation and Boltzmann transport, 3 runs (10 atoms): from 4 s (6 bands, 82 irreducible k-points) to 5 s (7 bands, 551 irreducible k-points) on 4 vCPUs (Intel Xeon), summing to 13 s.", "Together these used 23 vCPU-minutes."]}}